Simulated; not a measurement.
{"formula": "Cs2CaPd3F12", "space_group": "R-3m", "property": "band gap", "method": {"name": "HSE06, without phonons or spin–orbit coupling", "program": "dft", "known_error": "In our tests HSE06 left no gap in two magnets that are measured to have one of about 1 eV or more."}, "notes": ["The calculation keeps the crystal's symmetry, so it could miss a gap that needs orbitals or charges to order, or atoms to pair.", "Spin–orbit coupling, which is left out, can open a gap in a partly filled 4d or 5d shell.", "The remaining notes are on the crystal's structure and ground state.", "Without a U, r²SCAN can turn an insulating oxide or halide with moments into a metal.", "r²SCAN can give a metal moments that are too large, or that the real one lacks, and can choose the wrong order."], "caution": "The crystal's structure or ground state is in some doubt; see the notes after the results.", "values": {"band_gap_eV": 0.0}, "structure": {"cell": {"a": 7.823, "c": 18.304}, "sites": [["Cs", "6c", 0, 0, 0.3813], ["Ca", "3a", 0, 0, 0], ["Pd", "9d", 0.5, 0, 0.5], ["F", "18h", 0.1326, 0.8674, 0.1796], ["F", "18h", 0.1462, 0.8538, 0.9417]], "relaxed_in": "r²SCAN", "starting_structure": "a calculated one from the Alexandria database"}, "ground_state": {"method": "r²SCAN", "program": "dft", "energy_above_hull_meV_per_atom": 50, "band_gap_eV": 0.0, "magnetic_order": "antiferromagnetic", "kind_of_order_is_decided_in_this_method": false}, "notes_on_the_results": {"notes": ["The bands touch, cross or nearly do, so any gap is under 0.05 eV.", "The band edges aren't followed once the gap has closed, so how far the bands overlap or have crossed is unknown.", "The remaining notes are on the crystal's structure and ground state.", "The magnetic order is undecided, since the lowest states are too close to rank with confidence.", "In its magnetic order, a distortion strains the crystal by up to 2.7% and shifts atoms by up to 0.10 Å, which is averaged out in the structure that is given."]}, "run_times": {"this_property": ["HSE06 single point with band energies, 2 runs (36 atoms, 24 k-points, bands at 4 k-points, spin-polarised): 75 s to 2.8 min each on 32 vCPUs.", "PBEsol+U single point, 6 runs (36 atoms, 4 k-points, spin-polarised): 16 to 29 s each on 4 vCPUs (Intel Xeon), summing to 2.4 min.", "PBEsol+U search for the lowest filling of the orbitals (36 atoms, 4 k-points, spin-polarised, light settings): 3.6 min on 4 vCPUs (Intel Xeon).", "Together these used 2.5 vCPU-hours."]}}